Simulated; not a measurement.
{"formula": "Na3AlH6", "space_group": "P2_1/c", "property": "orbital make-up of the electronic states", "method": {"name": "r²SCAN, with Löwdin's projections of the states", "program": "our DFT code", "known_error": "In our tests on 61 crystals, our DFT code and VASP agreed within 0.05 eV on a centre and 1 point on a share nine times in ten, but another choice of orbitals often changes a share by 10 to 60% of itself, and typically moves a centre by 0.1 eV, or by 0.3 for an early metal's d and 0.7 for a metal's p."}, "notes": ["Our DFT code projects the states on free atoms' orbitals, made orthogonal by Löwdin's method, and our own script averages over energy, so counts and shares are approximate.", "A shell's centre is the mean energy of the middle 80% of its filled states, over all its element's atoms, and its marks are the means around their 10% and 90% points. Its count includes its share of the bonds, so a formally empty shell has one too.", "Energies are from the valence-band top, and states are counted down to −12 eV, or −17 for Al 3p. A shell may have gaps between its marks, so its centre is a mean and needn't be a level. Weight in a distant band can pull a mark far out, and the centre too.", "The shares of the highest filled and the lowest empty state are means over any states that are degenerate with them. Those within 0.3 eV can differ, since a flatter band nearby can outweigh that state.", "The remaining notes are on the crystal's structure and ground state.", "The gap in r²SCAN is typically 20 to 30% too narrow, by our tests."], "caution": "Some of these results are doubtful; see the notes after them.", "structure": {"cell": {"a": 5.312, "b": 5.503, "c": 9.297, "beta": 124.8}, "sites": [["Na", "2a", 0, 0, 0], ["Na", "4e", 0.2581, 0.0482, 0.7474], ["Al", "2d", 0.5, 0, 0.5], ["H", "4e", 0.1841, 0.045, 0.283], ["H", "4e", 0.2732, 0.6699, 0.0443], ["H", "4e", 0.3994, 0.2327, 0.0612]], "relaxed_in": "r²SCAN", "starting_structure": "a measured one, of the deuterated compound, from the Crystallography Open Database"}, "values": {"filled_shells": {"Al 3p": {"electrons_per_atom": 2.2, "centre_eV": -2.74, "lower_mark_eV": -3.5, "upper_mark_eV": -2.2}, "H 1s": {"electrons_per_atom": 1.4, "centre_eV": -1.95, "lower_mark_eV": -5.3, "upper_mark_eV": -0.4}}, "shares_within_0.3_eV_of_the_valence_band_top_percent": {"H 1s": 96, "the rest": 4}, "shares_within_0.3_eV_of_the_conduction_band_bottom_percent": {"H 1s": 2, "Al 3p": 1, "the rest": 97}, "shares_of_the_highest_filled_state_percent": {"H 1s": 98, "the rest": 2}, "shares_of_the_lowest_empty_state_percent": {"the rest": 100}}, "ground_state": {"method": "r²SCAN", "program": "our DFT code", "energy_above_hull_meV_per_atom": 0, "magnetic_order": "none"}, "notes_on_the_results": {"notes": ["The rest of the states lies in shells that aren't named, such as most elements' outer s, or in no orbital, as between the atoms. At the conduction-band bottom it is so large that the named shells are a poor description. Most metals' empty p shells aren't projected on, so their neighbours' counts and shares take in part of that weight."]}, "run_times": {"this_property": ["Our DFT code, r²SCAN single point with density of states (20 atoms, 100 k-points, 880-point k-mesh for the density of states): 18 s on 16 vCPUs (AMD EPYC)."]}}